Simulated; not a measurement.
{"material": "amorphous SiO₂/largely crystalline HfO₂ with an oxide layer of 50% Ge and 50% Y", "family": "dipole layers between amorphous silica and largely crystalline hafnia", "design": {"dopant": "Y", "codopant": "Ge", "share": 50}, "added_cations_1e14_per_cm2": {"Ge": 3.63, "Y": 3.63}, "method": "Learned potentials made this structure. NEP89 quenched the two films, and PET-MAD relaxed them, and then, with every mass set to 25 u, melted the middle of the stack at 5000 K, held it at 3200 K for 4.5 ps, cooled it to 1400 K in 9 ps and then to 100 K, and relaxed it. r²SCAN at 500 eV (PAW, Γ point, dipole correction) then relaxed it for up to 12 steps, towards 0.12 eV/Å. Atoms tagged 0 stayed where the potentials put them, and those tagged 2 moved as one body. The undoped stacks' and crystalline oxides' values were calculated beforehand in the DFT code, with the same PAW files. A threshold shift is the vacuum step of a blank, which is the same stack with a layer of HfO₂, less this stack's.", "check_against_measurements": "This method missed its check: for six elements, differences between mean shifts were 0.32 V off, where 0.25 was allowed and predicting no change gives 0.44. That supports a large change's direction, and not its size. The other quantities are unchecked. No measured shift was compared for Ge. Measured with Y alone, in other stacks: −0.14 V for 0.1 nm of its oxide, and −0.22 V for 0.7 nm (Zheng et al., IEEE Transactions on Electron Devices, 2022).", "limits": "There is no silicon channel, gate metal or fixed charge, and the layer was put at the interface by hand. The potentials have no explicit long-range electrostatics. PET-MAD's energies favour large dipoles more than r²SCAN's do, so it probably exaggerates differences between layers. The slab's free faces can set its gap. The melt's height is fixed by an assumed volume for each oxide, which the added thickness mostly repeats.", "note": "This is one small glass. Its step scatters from glass to glass by 0.6 to 1.2 V, depending on the layer, so only the mean of many is a prediction. A state's shares are as the DFT code divides it among the atoms, and another division would give other shares.", "zero_of_the_shifts": "The blank only adds HfO₂ to HfO₂, which should shift nothing, yet its vacuum step lies 0.26 ± 0.05 V from that of the stack with no layer, for an unknown cause. So the zero of these shifts is unsure by about that much, and those from the blank were mostly more negative than the measured ones. This layer's mean shift is negative from the blank and positive from the stack with no layer, so the calculation doesn't show which way it moves a threshold.", "threshold_shift_of_all_cells_V": {"mean": -0.162, "standard_error": 0.073, "cells": 127, "mean_from_the_stack_with_no_layer": 0.098}, "r2SCAN": {"vacuum_step_hafnia_less_silica_eV": -0.761, "slab_gap_eV": 4.084, "highest_filled_state_shares": {"Si": 0.0, "O": 0.95, "Hf": 0.04, "Y": 0.0, "Ge": 0.0}, "lowest_empty_state_shares": {"Si": 0.09, "O": 0.62, "Hf": 0.05, "Y": 0.05, "Ge": 0.18}, "threshold_shift_V": -0.747, "largest_force_left_eV_per_angstrom": 0.08, "dopants": {"Ge": {"effective_coordination_number": 3.96, "oxygen_bond_angstrom": 1.756, "share_of_its_oxygens_on_Si": 0.53, "share_of_its_oxygens_on_Hf": 0.27}, "Y": {"effective_coordination_number": 5.1, "oxygen_bond_angstrom": 2.258, "share_of_its_oxygens_on_Si": 0.21, "share_of_its_oxygens_on_Hf": 0.75}}, "Si_O_Si_bridges": 40, "oxygens_on_one_Si": 16, "O_O_bonds": 0}, "structure_from_the_learned_potentials": {"cell_angstrom": [10.5, 10.5, 29.0], "elements": "Si O O O O O O Si O Si O O Si O Si Si O O O O O O O Si O Si Si Si O Si O O Si O Si O O O Si Si O O O O O O Si Si O O O O O O Si Si O O O O O Si Si O O O O Si O Si O Si O Hf Hf O Hf Hf Hf O O Hf Hf O O Hf Hf O Hf O O O O O O O Hf O Hf Hf O O O Hf O O O O O O Hf O O Hf O O O Hf O O O Hf O O O Hf O Hf O O O O O O O Hf Hf O Hf Hf O O O O O O O O Y O Y Ge Ge O Ge O O O O Y Ge O O Y O O", "tags": "0001010101010001011001101010100111000001011010011110001100101100101111101222212122212212112121222111122122112211111112222221122111212121122121111111111111111111111111", "positions_angstrom": [[4.192, 7.309, 6.192], [10.113, 2.678, 6.868], [5.676, 0.878, 5.07], [3.447, 3.903, 10.236], [7.445, 2.252, 6.575], [3.033, 0.013, 13.737], [2.158, 2.069, 6.346], [4.075, 9.383, 14.324], [2.629, 6.923, 5.964], [1.893, 3.482, 10.12], [1.363, 6.406, 8.292], [0.901, 4.703, 10.502], [7.486, 5.762, 8.526], [6.693, 7.176, 8.413], [5.198, 10.013, 5.889], [8.176, 0.363, 9.667], [8.448, 8.192, 6.325], [7.683, 5.451, 10.115], [4.39, 8.445, 12.988], [10.499, 6.681, 5.925], [5.989, 3.708, 5.202], [5.69, 2.216, 12.239], [10.202, 8.706, 12.557], [3.377, 1.341, 7.142], [0.374, 0.809, 12.894], [1.363, 6.176, 6.665], [6.341, 7.239, 16.35], [5.959, 2.256, 5.952], [5.176, 3.607, 14.659], [1.162, 3.162, 7.028], [6.44, 9.789, 6.91], [8.913, 6.392, 12.292], [1.286, 6.207, 9.911], [9.143, 0.129, 10.935], [8.837, 1.728, 7.173], [5.156, 6.067, 5.832], [8.263, 9.516, 8.728], [6.666, 4.734, 7.572], [5.213, 7.354, 9.03], [10.358, 7.106, 12.181], [4.788, 8.552, 5.286], [1.527, 2.415, 14.875], [5.034, 5.905, 9.77], [4.737, 2.256, 7.052], [6.678, 0.827, 10.119], [1.644, 3.34, 8.584], [6.424, 5.077, 5.978], [8.591, 5.096, 16.752], [1.038, 10.32, 15.589], [4.097, 0.609, 10.883], [0.225, 7.202, 10.574], [8.926, 6.031, 7.843], [8.643, 1.626, 8.78], [3.774, 10.405, 6.558], [5.63, 0.869, 11.351], [7.509, 5.933, 11.679], [4.245, 7.67, 7.79], [7.83, 5.786, 5.478], [5.028, 8.469, 10.23], [1.404, 4.589, 6.342], [6.562, 7.268, 11.884], [5.492, 8.478, 11.804], [8.938, 6.659, 6.332], [8.978, 0.225, 6.56], [9.767, 5.053, 15.71], [2.813, 1.052, 8.639], [6.421, 1.595, 17.25], [2.619, 0.77, 10.224], [1.802, 2.055, 10.856], [3.92, 5.336, 10.788], [7.026, 4.664, 12.569], [8.029, 9.513, 7.118], [7.541, 3.894, 16.364], [9.564, 1.493, 23.503], [4.316, 9.326, 22.402], [0.817, 7.887, 23.927], [6.065, 1.491, 23.504], [9.507, 3.154, 19.411], [9.564, 6.742, 23.502], [4.122, 9.176, 20.342], [2.566, 8.21, 22.11], [7.814, 9.329, 22.406], [2.565, 6.739, 23.499], [0.763, 6.889, 20.345], [0.811, 5.447, 23.869], [0.815, 4.076, 22.401], [9.461, 6.606, 19.691], [7.81, 5.449, 23.876], [2.698, 3.468, 19.389], [0.938, 9.707, 20.32], [7.816, 2.641, 23.93], [8.554, 1.419, 19.678], [6.065, 2.962, 22.114], [3.928, 1.746, 19.91], [7.816, 7.891, 23.93], [4.314, 7.888, 23.928], [7.813, 4.079, 22.404], [9.266, 5.049, 18.33], [5.182, 10.429, 17.081], [6.07, 8.501, 19.642], [7.401, 6.794, 19.787], [2.565, 2.959, 22.109], [4.313, 2.638, 23.928], [2.936, 7.018, 16.809], [7.81, 0.2, 23.878], [9.553, 0.24, 21.919], [4.37, 4.191, 20.392], [8.165, 1.147, 15.151], [0.817, 2.638, 23.927], [2.56, 0.235, 21.917], [2.675, 7.07, 19.962], [9.616, 8.183, 18.53], [4.821, 6.856, 19.698], [4.553, 4.194, 16.483], [0.721, 3.95, 20.202], [0.896, 6.314, 13.073], [2.935, 5.21, 15.791], [0.815, 9.326, 22.402], [9.563, 8.214, 22.114], [6.06, 0.239, 21.918], [0.811, 0.197, 23.871], [4.315, 4.077, 22.401], [2.561, 5.485, 21.917], [7.856, 9.278, 20.331], [6.01, 8.465, 17.474], [6.065, 6.739, 23.503], [6.059, 5.488, 21.916], [6.015, 5.259, 19.737], [3.331, 0.28, 17.628], [1.09, 7.162, 16.138], [4.315, 0.196, 23.874], [10.362, 10.487, 17.844], [6.066, 8.212, 22.115], [5.338, 10.27, 14.988], [9.552, 5.489, 21.917], [10.496, 8.812, 16.649], [9.592, 10.131, 19.638], [9.564, 2.964, 22.114], [2.565, 1.49, 23.501], [2.744, 0.143, 19.643], [4.314, 5.446, 23.872], [5.054, 6.237, 16.591], [7.715, 3.91, 20.229], [2.703, 5.564, 18.628], [7.657, 6.417, 16.856], [3.053, 3.112, 17.446], [5.638, 4.06, 18.212], [2.746, 6.447, 10.608], [6.157, 1.877, 19.773], [9.508, 2.523, 17.432], [1.228, 1.566, 17.002], [5.546, 3.831, 12.991], [1.522, 0.791, 14.199], [6.505, 7.873, 14.915], [7.956, 2.181, 16.49], [2.514, 8.247, 18.383], [4.382, 5.004, 12.308], [3.583, 8.507, 15.584], [1.59, 10.038, 10.584], [1.083, 5.036, 14.74], [0.167, 10.129, 11.64], [6.177, 9.978, 12.156], [1.415, 1.758, 19.194], [7.553, 9.707, 14.341], [9.004, 8.827, 15.536], [5.863, 10.406, 18.977]]}, "structure_after_r2SCAN": {"cell_angstrom": [10.5, 10.5, 29.0], "elements": "Si O O O O O O Si O Si O O Si O Si Si O O O O O O O Si O Si Si Si O Si O O Si O Si O O O Si Si O O O O O O Si Si O O O O O O Si Si O O O O O Si Si O O O O Si O Si O Si O Hf Hf O Hf Hf Hf O O Hf Hf O O Hf Hf O Hf O O O O O O O Hf O Hf Hf O O O Hf O O O O O O Hf O O Hf O O O Hf O O O Hf O O O Hf O Hf O O O O O O O Hf Hf O Hf Hf O O O O O O O O Y O Y Ge Ge O Ge O O O O Y Ge O O Y O O", "tags": "0001010101010001011001101010100111000001011010011110001100101100101111101222212122212212112121222111122122112211111112222221122111212121122121111111111111111111111111", "positions_angstrom": [[4.192, 7.309, 6.192], [10.113, 2.678, 6.868], [5.676, 0.878, 5.07], [3.439, 3.921, 10.223], [7.445, 2.252, 6.575], [3.119, 0.085, 13.55], [2.158, 2.069, 6.346], [4.186, 9.503, 14.188], [2.629, 6.923, 5.964], [1.889, 3.496, 10.118], [1.363, 6.406, 8.292], [0.902, 4.72, 10.502], [7.486, 5.762, 8.526], [6.693, 7.176, 8.413], [5.198, 10.013, 5.889], [8.132, 0.372, 9.644], [8.448, 8.192, 6.325], [7.696, 5.419, 10.096], [4.424, 8.459, 12.923], [10.499, 6.681, 5.925], [5.989, 3.708, 5.202], [5.706, 2.23, 12.1], [10.062, 8.758, 12.46], [3.377, 1.341, 7.142], [0.373, 0.834, 12.834], [1.363, 6.176, 6.665], [6.442, 7.357, 16.147], [5.959, 2.256, 5.952], [5.202, 3.537, 14.547], [1.162, 3.162, 7.028], [6.44, 9.789, 6.91], [8.948, 6.366, 12.256], [1.284, 6.225, 9.909], [9.056, 0.199, 10.951], [8.837, 1.728, 7.173], [5.156, 6.067, 5.832], [8.263, 9.516, 8.728], [6.666, 4.734, 7.572], [5.213, 7.354, 9.03], [10.334, 7.173, 12.106], [4.788, 8.552, 5.286], [1.648, 2.517, 14.666], [5.033, 5.903, 9.75], [4.737, 2.256, 7.052], [6.606, 0.809, 9.994], [1.644, 3.34, 8.584], [6.424, 5.077, 5.978], [8.663, 5.207, 16.535], [1.168, 10.424, 15.431], [4.068, 0.579, 10.858], [0.203, 7.246, 10.501], [8.926, 6.031, 7.843], [8.643, 1.626, 8.78], [3.774, 10.405, 6.558], [5.609, 0.855, 11.267], [7.538, 5.92, 11.652], [4.245, 7.67, 7.79], [7.83, 5.786, 5.478], [5.029, 8.478, 10.2], [1.404, 4.589, 6.342], [6.596, 7.259, 11.805], [5.537, 8.477, 11.757], [8.938, 6.659, 6.332], [8.978, 0.225, 6.56], [9.847, 5.158, 15.502], [2.813, 1.052, 8.639], [6.46, 1.693, 16.967], [2.595, 0.771, 10.215], [1.812, 2.07, 10.856], [3.916, 5.353, 10.769], [7.049, 4.657, 12.54], [8.029, 9.513, 7.118], [7.586, 4.03, 16.127], [9.606, 1.648, 23.253], [4.359, 9.482, 22.152], [0.86, 8.042, 23.676], [6.108, 1.646, 23.253], [9.558, 3.279, 19.19], [9.606, 6.898, 23.252], [4.143, 9.315, 20.089], [2.608, 8.365, 21.859], [7.856, 9.484, 22.155], [2.608, 6.894, 23.249], [0.812, 7.046, 20.146], [0.854, 5.602, 23.618], [0.858, 4.231, 22.15], [9.514, 6.715, 19.483], [7.852, 5.604, 23.625], [2.734, 3.628, 19.186], [0.987, 9.85, 20.081], [7.859, 2.796, 23.679], [8.598, 1.551, 19.428], [6.108, 3.117, 21.863], [3.959, 1.913, 19.692], [7.859, 8.046, 23.679], [4.357, 8.043, 23.678], [7.856, 4.234, 22.153], [9.328, 5.166, 18.105], [5.204, 10.517, 16.846], [6.119, 8.657, 19.416], [7.462, 6.937, 19.572], [2.608, 3.114, 21.858], [4.356, 2.793, 23.677], [3.045, 7.117, 16.641], [7.853, 0.355, 23.627], [9.596, 0.395, 21.668], [4.406, 4.372, 20.153], [8.261, 1.285, 14.902], [0.86, 2.793, 23.677], [2.603, 0.39, 21.667], [2.705, 7.262, 19.748], [9.702, 8.297, 18.33], [4.872, 7.011, 19.401], [4.633, 4.277, 16.317], [0.757, 4.127, 19.969], [0.971, 6.482, 12.949], [3.067, 5.334, 15.584], [0.858, 9.481, 22.151], [9.606, 8.369, 21.864], [6.103, 0.394, 21.667], [0.854, 0.352, 23.62], [4.358, 4.232, 22.15], [2.604, 5.64, 21.666], [7.902, 9.425, 20.08], [6.117, 8.584, 17.261], [6.108, 6.895, 23.252], [6.102, 5.643, 21.666], [6.06, 5.417, 19.505], [3.372, 0.454, 17.414], [1.235, 7.264, 15.898], [4.358, 0.352, 23.623], [10.428, 10.625, 17.628], [6.109, 8.368, 21.864], [5.463, 10.409, 14.755], [9.595, 5.644, 21.666], [10.641, 8.916, 16.496], [9.638, 10.265, 19.403], [9.607, 3.119, 21.864], [2.608, 1.645, 23.25], [2.778, 0.312, 19.413], [4.357, 5.601, 23.622], [5.174, 6.333, 16.403], [7.777, 4.064, 19.992], [2.759, 5.731, 18.414], [7.76, 6.547, 16.646], [3.092, 3.266, 17.253], [5.722, 4.107, 18.043], [2.748, 6.467, 10.591], [6.181, 2.057, 19.471], [9.531, 2.65, 17.199], [1.266, 1.72, 16.796], [5.568, 3.811, 12.896], [1.632, 0.883, 14.038], [6.616, 7.991, 14.709], [7.993, 2.308, 16.239], [2.497, 8.393, 18.144], [4.403, 5.016, 12.276], [3.759, 8.725, 15.54], [1.524, 10.062, 10.526], [1.185, 5.182, 14.581], [0.108, 10.178, 11.583], [6.211, 9.984, 12.055], [1.437, 1.921, 18.986], [7.73, 9.809, 14.154], [9.138, 8.935, 15.399], [5.881, 10.55, 18.732]]}, "run_times": ["melt and quench of 2 cells with the learned potential PET-MAD, 64 runs (166 atoms): 2,985 to 5,822 s each on 4 vCPUs (AMD EPYC, Intel Xeon).", "r²SCAN relaxation, 128 runs (166 atoms): 103 to 894 s each on 16 vCPUs (AMD EPYC, Intel Xeon).", "HSE06 single point, 4 runs (166 atoms): 470 to 863 s each on 16 vCPUs (AMD EPYC, Intel Xeon)."]}